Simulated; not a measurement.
{"formula": "Sr3Mg4Ag4", "space_group": "Immm", "property": "Bader charges", "method": {"name": "r²SCAN, with Bader's analysis of the density", "program": "our DFT code", "known_error": "In our tests on over 100 crystals, our DFT code's and VASP's mean charges of an element differed by 0.01 e in the median, and by about 0.3 e at most, in perchlorates, where our DFT code's match a calculation with all the electrons."}, "notes": ["Sites are numbered by element in the order of the structure's list, and are given only where an element's atoms differ by 0.05 e or more.", "A Bader charge is not an oxidation state: in a salt it's usually smaller, and in an alloy it also counts how the atoms share the space.", "Our own script averages the atoms' charges, and gives any maximum of the density on a bond between two like atoms of a non-metal or metalloid to those atoms.", "Electrons between the atoms, as in an electride, count as an atom's unless the density has a maximum there."], "structure": {"cell": {"a": 4.543, "b": 8.222, "c": 15.57}, "sites": [["Sr", "2a", 0, 0, 0], ["Sr", "4j", 0.5, 0, 0.3777], ["Mg", "8l", 0, 0.3079, 0.3235], ["Ag", "4h", 0, 0.1841, 0.5], ["Ag", "4i", 0, 0, 0.2204]], "relaxed_in": "r²SCAN", "starting_structure": "a calculated one from the Alexandria database"}, "values": {"mean_charges_e": {"Sr": 1.31, "Mg": 1.17, "Ag": -2.16}, "charges_of_unlike_sites_e": {"Sr1": 1.37, "Sr2": 1.28, "Ag1": -1.66, "Ag2": -2.66}, "mean_basin_volumes_Å3": {"Sr": 21.6, "Mg": 11.6, "Ag": 44.9}}, "ground_state": {"method": "r²SCAN", "program": "our DFT code", "energy_above_hull_meV_per_atom": 13, "magnetic_order": "none"}, "run_times": {"this_property": ["Our DFT code, r²SCAN single point with Bader charges (11 atoms, 288 k-points): 34 s on 4 vCPUs (AMD EPYC)."]}}